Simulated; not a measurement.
{"formula": "SrBiTaO6", "space_group": "P-31c", "property": "orbital make-up of the electronic states", "method": {"name": "r²SCAN, with Löwdin's projections of the states", "program": "our DFT code", "known_error": "In our tests on 61 crystals, our DFT code and VASP agreed within 0.05 eV on a centre and 1 point on a share nine times in ten, but another choice of orbitals often changes a share by 10 to 60% of itself, and typically moves a centre by 0.1 eV, or by 0.3 for an early metal's d and 0.7 for a metal's p."}, "notes": ["Our DFT code projects the states on free atoms' orbitals, made orthogonal by Löwdin's method, and our own script averages over energy, so counts and shares are approximate.", "A shell's centre is the mean energy of the middle 80% of its filled states, over all its element's atoms, and its marks are the means around their 10% and 90% points. Its count includes its share of the bonds, so a formally empty shell has one too.", "What a shell has below the lowest energy that is counted, as in the 2s bands of N, O and F, is left out, so its count can be short.", "Energies are from the valence-band top, and states are counted down to −12 eV, or −17 for Bi 6s. A shell may have gaps between its marks, so its centre is a mean and needn't be a level. Weight in a distant band can pull a mark far out, and the centre too.", "The shares of the highest filled and the lowest empty state are means over any states that are degenerate with them. Those within 0.3 eV can differ, since a flatter band nearby can outweigh that state.", "The rest of the states lies in shells that aren't named, such as most elements' outer s, or in no orbital, as between the atoms. Most metals' empty p shells aren't projected on, so their neighbours' counts and shares take in part of that weight.", "The empty d shell of Sr is projected on for the shares, and not for the counts.", "The d shell of Sr is wide enough to take in part of the neighbours' states, so its weight in the filled states can be too high.", "These states are calculated without spin–orbit coupling, which would split Bi 6p and Ta 5d.", "The remaining notes are on the crystal's structure and ground state.", "The gap in r²SCAN is typically 20 to 30% too narrow, by our tests."], "values": {"filled_shells": {"Bi 6s": {"electrons_per_atom": 1.0, "centre_eV": -8.19, "lower_mark_eV": -8.3, "upper_mark_eV": -6.5}, "Bi 6p": {"electrons_per_atom": 1.0, "centre_eV": -3.69, "lower_mark_eV": -4.2, "upper_mark_eV": -1.7}, "Ta 5d": {"electrons_per_atom": 2.3, "centre_eV": -3.02, "lower_mark_eV": -4.2, "upper_mark_eV": -1.4}, "O 2p": {"electrons_per_atom": 5.0, "centre_eV": -1.62, "lower_mark_eV": -3.9, "upper_mark_eV": -0.2}}, "shares_within_0.3_eV_of_the_valence_band_top_percent": {"O 2p": 97, "Sr 4d": 1, "the rest": 2}, "shares_within_0.3_eV_of_the_conduction_band_bottom_percent": {"O 2p": 41, "Bi 6s": 27, "Ta 5d": 18, "Sr 4d": 1, "the rest": 13}, "shares_of_the_highest_filled_state_percent": {"O 2p": 97, "the rest": 2}, "shares_of_the_lowest_empty_state_percent": {"O 2p": 37, "Bi 6s": 25, "Ta 5d": 17, "Sr 4d": 1, "the rest": 20}}, "structure": {"cell": {"a": 5.475, "c": 10.594}, "sites": [["Sr", "2b", 0, 0, 0], ["Bi", "2c", "1/3", "2/3", 0.25], ["Ta", "2d", "2/3", "1/3", 0.25], ["O", "12i", 0.0145, 0.386, 0.6438]], "relaxed_in": "r²SCAN", "starting_structure": "a calculated one from the Alexandria database"}, "ground_state": {"method": "r²SCAN", "program": "our DFT code", "energy_above_hull_meV_per_atom": 80, "magnetic_order": "none"}, "run_times": {"this_property": ["Our DFT code, r²SCAN single point with density of states, 2 runs (18 atoms, 108 k-points, 864-point k-mesh for the density of states): 17 to 18 s each on 16 vCPUs (AMD EPYC).", "Of these, the runs added for the analysis of the shells (methods run: r²SCAN) used 4.8 vCPU-minutes.", "Of these, the runs added for the analysis of the band edges (methods run: r²SCAN) used 4.5 vCPU-minutes.", "A calculation may also rest on runs that weren't added for it."]}}